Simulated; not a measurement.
{"formula": "BeCN2", "space_group": "I-42d", "property": "point defect", "of": {"defect": "Cu on Be's site"}, "method": {"name": "HSE06 supercell at one k-point, with the atoms held where r²SCAN left them after a search in PBEsol, and corrected for its size", "program": "VASP 6.6.1, with our DFT code for the band gap and the permittivities, and pydefect 0.10.1 for the correction", "known_error": "Only two deep acceptors' levels were checked, which were 0.06 and 0.13 eV deeper than measured."}, "notes": ["Charges from +1 to −3 were calculated, in a supercell of 128 atoms whose images lie 10.9 Å apart. There, at one mean-value k-point, away from Γ, VASP relaxed 16 defect structures with PBEsol, and then, with r²SCAN, the best at each charge that the defect held. A relaxation stops, often at its first step in the second functional, once it is predicted to gain under 4 meV more in the first or 8 meV in the second, and that gain is counted. One that runs out of steps may have up to 50 meV left. The size correction (after Kumagai and Oba) uses a static permittivity of 5.3 to 9.0 by axis.", "Where Cu has a partly filled d or f shell, its levels are less sure, since its structures and spins come from semilocal functionals, and a hybrid too can misplace such a shell.", "Each charge's spin was chosen at a k-point that splits degenerate levels, and in PBEsol unless another came close there, so a higher one may be the true one. Only the nearest neighbours are listed, so longer bonds may be left out.", "The remaining notes are on the crystal's structure and ground state.", "The gap in r²SCAN is typically 20 to 30% too narrow, by our tests."], "caution": "Some of these results are doubtful; see the notes after them.", "values": {"host_band_gap_eV": 5.8, "stable_charges": [1, 0, -1], "transition_levels": [{"charges": "+1/0", "above_valence_band_eV": 0.12, "below_conduction_band_eV": 5.69}, {"charges": "0/-1", "above_valence_band_eV": 2.23, "below_conduction_band_eV": 3.57}]}, "structure": {"cell": {"a": 7.723, "c": 5.052}, "sites": [["Be", "8d", 0.0525, 0.25, 0.125], ["C", "8d", 0.5625, 0.25, 0.125], ["N", "16e", 0.0708, 0.6977, 0.3977]], "relaxed_in": "r²SCAN", "starting_structure": "a guess, made by putting other elements into another crystal's structure, and relaxing or resizing it with learned potentials"}, "ground_state": {"method": "r²SCAN", "program": "our DFT code", "energy_above_hull_meV_per_atom": 61, "magnetic_order": "none"}, "notes_on_the_results": {"notes": ["VASP then ran HSE06 on three of the defect's structures and on the perfect cell, with the atoms held. Those are the states that were stable in r²SCAN or might become so, with any other spin that lay lowest in PBEsol but that neither of the two could hold, and the hybrid hasn't tested any other charge. The valence-band top is the perfect cell's highest level, moved by r²SCAN's step from its k-point to the true top, and the gap of 5.8 eV is HSE06's by our DFT code.", "As the Fermi level rises through the gap, the defect's charge goes from +1 to 0, then −1. (+1/0) lies 0.12 eV above the valence-band top and 5.69 eV below the conduction-band bottom. (0/−1) lies 2.23 eV above the valence-band top and 3.57 eV below the conduction-band bottom.", "Counting from the valence-band top, the study from r²SCAN's energies, in the same gap, has (+1/0) at 0.68 eV; (0/−1) at 2.28 eV.", "At a charge of −1, it has 4 N at 1.96 to 2.10 Å, where Be had 4 N at 1.72 to 1.78 Å. At a charge of 0, with one unpaired electron and 68% of the atoms' spin on one Cu, it has 4 N at 1.91 to 2.09 Å, where Be had 4 N at 1.72 to 1.78 Å. At a charge of +1, with two unpaired electrons and 36% of the atoms' spin on one Cu, it has 4 N at 1.91 to 2.01 Å, where Be had 4 N at 1.72 to 1.78 Å.", "HSE06 often makes so wide a gap too narrow, by a few tenths of an eV or, in the widest, by over 2 eV, so levels may lie further from one edge or both than is given, and one just inside the true gap may be missed.", "The remaining notes are on the crystal's structure and ground state.", "The crystal lies 61 meV per atom above another structure of this formula, one from our own calculations in space group Cmc2_1."]}, "run_times": {"this_property": ["Our DFT code, r²SCAN single point (16 atoms, 81 k-points): 6 s on 4 vCPUs (AMD EPYC).", "Our DFT code, HSE06 single point with band energies (16 atoms, 45 k-points, bands at 3 k-points): 34 s on 16 vCPUs (AMD EPYC).", "Our DFT code, r²SCAN single point with band energies (16 atoms, 6×6×6 k-mesh, bands at 4 k-points): 9 s on 4 vCPUs (AMD EPYC).", "Our DFT code, r²SCAN DFPT Γ-point phonons, permittivity and Born charges with their ground state (16 atoms, 81 k-points, further k-points of its own for the field's response): 21 s on 16 vCPUs (AMD EPYC).", "pydefect, finite-size charge corrections, 18 runs: 2 to 3 s each on 4 vCPUs, summing to 48 s.", "Its runs, timed or not, include those on the perfect crystal, and the semilocal search for the defect's structures."]}}